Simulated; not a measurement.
{"formula": "MgTi2O2(PO4)2", "space_group": "P2_1/c", "property": "elastic stiffness", "method": {"name": "r²SCAN, from the stresses under strains of about 1% with the atoms relaxed, at 0 K", "program": "dft", "known_error": "In our tests of r²SCAN on semiconductors and insulators without moments, the bulk modulus was typically 6% from the measured one (167 crystals), and the shear modulus 4%, mostly too high (57)."}, "notes": ["The constants are the independent ones, in Voigt's notation, with x along a and y in the plane of a and b.", "The first three moduli are a polycrystal's, as Hill's means of Reuss's and Voigt's bounds, and they give the sound speeds and the Debye temperature. The hydrostatic bulk modulus is a single crystal's, in the limit of zero pressure. The minimum conductivity is Cahill's estimate of what vibrations alone would carry in the same solid fully disordered, at high temperature, and isn't the crystal's.", "An elastically stable crystal can still have unstable vibrations.", "The remaining notes are on the crystal's structure and ground state.", "In a wide-gap oxide of Ti, V, Nb, Ta, Mo or W, the gap in r²SCAN is typically 0 to 15% below the measured edge of absorption, by our tests."], "structure": {"cell": {"a": 7.36, "b": 7.404, "c": 7.323, "beta": 119.47}, "sites": [["Mg", "2a", 0, 0, 0], ["Ti", "4e", 0.2665, 0.2225, 0.793], ["P", "4e", 0.2444, 0.6216, 0.9947], ["O", "4e", 0.0593, 0.7481, 0.4134], ["O", "4e", 0.2139, 0.0034, 0.3136], ["O", "4e", 0.2313, 0.1607, 1.0015], ["O", "4e", 0.2592, 0.5083, 0.1768], ["O", "4e", 0.443, 0.7336, 0.0716]], "relaxed_in": "r²SCAN", "starting_structure": "a calculated one from the Materials Project"}, "values": {"bulk_modulus_GPa": 113, "shear_modulus_GPa": 62.2, "young_modulus_GPa": 158, "poisson_ratio": 0.27, "elastically_stable": true, "elastic_constants_GPa": {"C11": 250, "C12": 83.6, "C13": 88.5, "C22": 161, "C23": 73.9, "C33": 170, "C44": 79.2, "C55": 54.3, "C66": 76.9, "C15": 28.4, "C25": 17.9, "C35": 17.1, "C46": 4.6}, "density_g_per_cm3": 3.27, "hydrostatic_bulk_modulus_GPa": 107, "bulk_modulus_bounds_GPa": [107, 119], "shear_modulus_bounds_GPa": [60.0, 64.4], "universal_anisotropy_index": 0.48, "bulk_over_shear_modulus": 1.82, "young_moduli_along_x_y_z_GPa": [183, 119, 123], "linear_compressibilities_along_x_y_z_per_TPa": [1.78, 4.02, 3.55], "longitudinal_sound_speed_km_per_s": 7.74, "transverse_sound_speed_km_per_s": 4.36, "mean_sound_speed_km_per_s": 4.85, "debye_temperature_K": 639, "minimum_lattice_thermal_conductivity_W_per_m_K": 1.8}, "ground_state": {"method": "r²SCAN", "program": "dft", "energy_above_hull_meV_per_atom": 0, "magnetic_order": "none"}, "run_times": {"this_property": ["r²SCAN relaxation in a fixed cell for the elastic constants, 9 runs (30 atoms, 60 k-points): from 19 s (3 steps) to 85 s (7 steps) on 16 vCPUs, summing to 6.4 min."]}}